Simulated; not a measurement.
{"formula": "Au6Zn2In", "space_group": "C2/m", "property": "relaxed structure and formation energy", "method": {"name": "r²SCAN", "program": "dft", "known_error": "On alloys and other crystals with few anions or none in our tests, it missed measured formation enthalpies by 0.05 eV per atom and volumes by 1.5% on average. Its competing phases and elements may have used any of our builds. Put on one zero, their energies agreed within 0.13 meV per atom in nine of ten, but about one magnetic run in fifty ended in another state."}, "notes": ["A learned potential took the relaxation's first steps, and DFT finished it. No distortion of lower symmetry was looked for, except any that an order of spins or orbitals brings, so the crystal may be unstable against one.", "The values with spin–orbit coupling rest on a further run, with no atom moved. All the others leave it out.", "The hull is built from a list of measured and predicted phases of these elements, in the same method. Most of those were relaxed by a learned potential and then loosely by DFT, which in a few left the potential's cell as it was.", "In our tests the cohesive energies of 22 transition metals missed by 0.4 eV per atom on average, and a compound carries its elements' errors in proportion.", "The states at the Fermi level are averaged over about 0.1 eV.", "A label such as Au1 counts that element's sites, in the structure's order.", "The formation energy is relative to fcc Au, hcp Zn and tetragonal In.", "Our list of phases has no other structure of this formula, so none was compared."], "structure": {"cell": {"a": 11.937, "b": 4.315, "c": 8.025, "beta": 123.52}, "sites": [["Au", "4i", 0.0746, 0, 0.4134], ["Au", "4i", 0.2729, 0, 0.3424], ["Au", "4i", 0.4242, 0, 0.1576], ["Zn", "4i", 0.201, 0, 0.8163], ["In", "2a", 0, 0, 0]], "relaxed_in": "r²SCAN", "before_relaxation": {"source": "a calculated one from the Alexandria database", "space_group": "C2/m", "cell": {"a": 12.382, "b": 4.323, "c": 8.003, "beta": 123.03}, "sites": [["Au", "4i", 0.0709, 0, 0.4107], ["Au", "4i", 0.2697, 0, 0.35], ["Au", "4i", 0.4195, 0, 0.1584], ["Zn", "4i", 0.2023, 0, 0.8167], ["In", "2a", 0, 0, 0]]}}, "values": {"formation_energy_eV_per_atom": -0.107, "energy_above_hull_meV_per_atom": 81, "cohesive_energy_eV_per_atom": 2.98, "band_gap_eV": 0.0, "states_at_fermi_level_per_eV_per_atom": 0.28, "unenhanced_sommerfeld_coefficient_mJ_per_K2_per_mol_of_atoms": 0.67, "density_g_per_cm3": 13.76, "volume_Å3_per_atom": 19.14, "magnetic_order": "none", "formation_energy_with_spin_orbit_eV_per_atom": -0.108, "band_gap_with_spin_orbit_eV": 0.0, "states_at_fermi_level_with_spin_orbit_per_eV_per_atom": 0.29, "dimensions_of_bonding": 3, "is_polar": false, "nearest_neighbours_Å": {"Au–Zn": 2.56, "Au–In": 2.88}, "neighbours": {"Au1": "2 Zn at 2.71 and 2.74 Å, 6 Au at 2.72 to 2.83 Å and 1 In at 2.92 Å", "Au2": "2 Zn at 2.61 Å, 4 Au (1 at 2.72, 2 at 2.81 and 1 at 2.90 Å) and 1 In at 2.88 Å", "Au3": "3 Zn (1 at 2.56 and 2 at 2.70 Å), 3 Au (2 at 2.83 and 1 at 2.90 Å) and 2 In at 2.89 Å", "Zn": "7 Au at 2.56 to 2.74 Å", "In": "8 Au (2 at 2.88, 4 at 2.89 and 2 at 2.92 Å)"}, "shortest_distances_of_other_pairs_Å": {"Zn–Zn": 3.3, "Zn–In": 3.44}, "lowest_mixture_of_other_formulas": [{"formula": "Au3Zn", "space_group": "Cmce", "share_of_atoms": 0.556, "formation_energy_eV_per_atom": -0.149, "structure_is_from": "the Materials Project"}, {"formula": "AuIn", "space_group": "Cmcm", "share_of_atoms": 0.222, "formation_energy_eV_per_atom": -0.28, "structure_is_from": "our own calculations"}, {"formula": "Au5Zn3", "space_group": "Ibam", "share_of_atoms": 0.222, "formation_energy_eV_per_atom": -0.192, "structure_is_from": "the Materials Project"}], "energy_above_that_mixture_meV_per_atom": 81}, "notes_on_the_results": {"notes": ["No lower state came from starting with parallel spins."]}, "run_times": {"relaxation_and_ground_state": ["The learned potential PET-MAD, first guess at the structure, which DFT may not use (9 atoms): 11 s on 4 vCPUs (Intel Xeon).", "r²SCAN single point, 2 runs (9 atoms): 24 s (192 k-points, light settings) and 25 s (60 k-points, spin-polarised) on 4 vCPUs (Intel Xeon).", "r²SCAN single point, 3 runs (9 atoms): from 4 s (192 k-points, spin-polarised, light settings) to 15 s (540 k-points) on 16 vCPUs, summing to 28 s.", "r²SCAN relaxation, 2 runs (9 atoms): 7 s (225 k-points, 6 steps) and 41 s (540 k-points, 7 steps) on 16 vCPUs.", "r²SCAN single point with band energies (9 atoms, 288 k-points, bands at 347 k-points): 30 s on 16 vCPUs (Intel Xeon).", "r²SCAN single point with density of states (9 atoms, 108 k-points, 864-point k-mesh for the density of states): 14 s on 16 vCPUs (Intel Xeon).", "r²SCAN+SOC single point with density of states (9 atoms, 108 k-points, 864-point k-mesh for the density of states): 44 s on 16 vCPUs (Intel Xeon).", "Together these used 48 vCPU-minutes."]}}